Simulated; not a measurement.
{"material": "amorphous SiO₂/largely crystalline HfO₂ with an oxide layer of 75% Ga and 25% Nd", "family": "dipole layers between amorphous silica and largely crystalline hafnia", "design": {"dopant": "Ga", "codopant": "Nd", "share": 25}, "added_cations_1e14_per_cm2": {"Ga": 5.44, "Nd": 1.81}, "method": "Learned potentials made this structure. NEP89 quenched the two films, and PET-MAD relaxed them, and then, with every mass set to 25 u, melted the middle of the stack at 5000 K, held it at 3200 K for 4.5 ps, cooled it to 1400 K in 9 ps and then to 100 K, and relaxed it. r²SCAN in our DFT code at 500 eV (PAW, Γ point, dipole correction) then relaxed it for up to 12 steps, towards 0.12 eV/Å. Atoms tagged 0 stayed where the potentials put them, and those tagged 2 moved as one body. The undoped stacks' and crystalline oxides' values were calculated beforehand in our DFT code, with the same PAW files. A threshold shift is the vacuum step of a blank, which is the same stack with a layer of HfO₂, less this stack's. The learned potential is poor for open 4f shells, so it melted La in place of Nd, and only the DFT relaxation tells the two apart. There Nd is trivalent, with its 4f electrons held in the core, so their levels are left out of the gap.", "check_against_measurements": "This method missed its check: for six elements, differences between mean shifts were 0.32 V off, where 0.25 was allowed and predicting no change gives 0.44. That supports a large change's direction, and not its size. The other quantities are unchecked. No measured shift was compared for Ga. No measured shift was compared for Nd.", "limits": "There is no silicon channel, gate metal or fixed charge, and the layer was put at the interface by hand. The potentials have no explicit long-range electrostatics. PET-MAD's energies favour large dipoles more than r²SCAN's do, so it probably exaggerates differences between layers. The slab's free faces can set its gap. The melt's height is fixed by an assumed volume for each oxide, which the added thickness mostly repeats.", "note": "This is one small glass. Its step scatters from glass to glass by 0.6 to 1.2 V, depending on the layer, so only the mean of many is a prediction. A state's shares are as our DFT code divides it among the atoms, and another division would give other shares.", "caution": "Some of these results are doubtful; see the notes after them.", "zero_of_the_shifts": "The blank only adds HfO₂ to HfO₂, which should shift nothing, yet its vacuum step lies 0.26 ± 0.05 V from that of the stack with no layer, for an unknown cause. So the zero of these shifts is unsure by about that much, and those from the blank were mostly more negative than the measured ones. This layer's mean shift is negative from the blank and positive from the stack with no layer, so the calculation doesn't show which way it moves a threshold.", "threshold_shift_of_all_cells_V": {"mean": -0.177, "standard_error": 0.075, "cells": 128, "mean_from_the_stack_with_no_layer": 0.088}, "r2SCAN": {"vacuum_step_hafnia_less_silica_eV": -1.535, "slab_gap_eV": 4.4, "highest_filled_state_shares": {"O": 0.96, "Si": 0.02, "Hf": 0.0, "Ga": 0.02, "Nd": 0.0}, "lowest_empty_state_shares": {"O": 0.4, "Si": 0.0, "Hf": 0.6, "Ga": 0.0, "Nd": 0.0}, "threshold_shift_V": 0.118, "largest_force_left_eV_per_angstrom": 0.115, "dopants": {"Ga": {"effective_coordination_number": 4.27, "oxygen_bond_angstrom": 1.877, "share_of_its_oxygens_on_Si": 0.59, "share_of_its_oxygens_on_Hf": 0.5}, "Nd": {"effective_coordination_number": 6.13, "oxygen_bond_angstrom": 2.443, "share_of_its_oxygens_on_Si": 0.57, "share_of_its_oxygens_on_Hf": 0.71}}, "Si_O_Si_bridges": 41, "oxygens_on_one_Si": 15, "O_O_bonds": 0}, "structure_from_the_learned_potentials": {"cell_angstrom": [10.5, 10.5, 29.0], "elements": "O O O O O O Si O O O O O Si Si O O Si O O Si O O Si Si O O O Si O Si Si O O O O O Si O O O Si O O Si Si Si O Si Si Si Si Si O O Si Si O O O O O Si O O Si O O O O O O O Hf O Hf Hf O Hf Hf Hf O Hf O O O O O O O Hf Hf O Hf Hf O O O O Hf O O O Hf O O O O Hf O O O O O Hf O O O Hf Hf Hf O Hf O O O Hf Hf O O O O O O O O O O Hf Hf O O O Hf O Ga O Ga O O Nd O Ga O O O Ga O Nd O O Ga O O Ga", "tags": "11011101000011110100001111110101011001101010001011111001111110011000000121112121222212212121211121221121211211122111211112222122112212222121112211111111111111111111", "positions_angstrom": [[6.616, 4.053, 11.45], [4.722, 0.639, 13.619], [5.738, 10.232, 6.516], [4.129, 9.159, 11.976], [1.346, 4.51, 16.132], [4.479, 3.005, 12.657], [6.43, 6.566, 7.745], [2.067, 0.137, 12.862], [1.25, 0.537, 7.63], [0.655, 1.933, 5.509], [3.642, 8.702, 6.955], [6.142, 5.999, 9.266], [5.153, 4.389, 12.1], [4.921, 6.452, 10.233], [10.062, 1.318, 9.299], [4.363, 1.113, 10.9], [0.728, 7.141, 8.146], [2.269, 1.976, 9.61], [9.621, 7.134, 5.599], [8.644, 1.46, 8.484], [10.139, 5.967, 7.903], [3.02, 0.403, 5.837], [10.366, 4.849, 15.587], [9.206, 2.841, 13.676], [6.965, 9.172, 11.591], [8.88, 2.873, 12.081], [9.609, 8.622, 11.207], [4.878, 9.995, 14.888], [0.461, 9.756, 5.404], [5.604, 8.603, 12.272], [0.999, 1.764, 8.666], [4.28, 5.105, 10.916], [2.16, 6.698, 7.493], [0.906, 7.313, 9.723], [4.767, 6.275, 15.92], [4.944, 6.432, 7.03], [1.363, 0.512, 6.013], [7.793, 2.365, 9.618], [8.678, 10.285, 13.137], [7.773, 0.113, 8.258], [3.305, 0.729, 9.772], [8.379, 9.39, 6.087], [7.243, 5.917, 15.05], [7.14, 9.61, 7.144], [4.124, 10.233, 6.894], [3.674, 7.267, 7.665], [6.619, 1.546, 11.931], [10.28, 2.947, 6.494], [0.37, 7.572, 11.209], [8.436, 8.974, 12.279], [2.549, 9.494, 11.834], [7.513, 2.692, 11.199], [10.413, 6.205, 11.93], [0.056, 8.493, 7.55], [9.87, 8.713, 6.097], [5.048, 1.506, 12.303], [9.907, 4.359, 14.024], [1.641, 8.171, 12.034], [5.174, 5.293, 13.448], [1.974, 0.963, 16.017], [7.882, 2.684, 14.569], [9.252, 5.818, 6.547], [8.962, 2.128, 7.032], [5.515, 7.156, 11.56], [5.742, 5.359, 14.967], [9.746, 4.379, 5.903], [3.961, 7.389, 9.26], [6.796, 8.162, 7.808], [7.65, 5.815, 6.952], [4.055, 0.388, 8.388], [0.745, 3.134, 7.809], [2.401, 9.991, 10.292], [5.285, 6.586, 22.066], [8.728, 4.13, 19.712], [5.147, 0.201, 17.983], [8.687, 5.631, 18.296], [5.284, 2.702, 23.539], [6.996, 8.365, 19.518], [3.535, 3.998, 23.169], [1.724, 0.513, 18.15], [1.785, 2.702, 23.542], [7.036, 9.249, 23.167], [0.035, 0.219, 21.781], [7.035, 2.748, 21.585], [8.591, 10.319, 16.112], [5.287, 7.954, 23.537], [5.285, 10.394, 23.591], [3.537, 1.761, 17.918], [3.533, 2.747, 21.584], [1.995, 5.596, 18.014], [3.535, 9.248, 23.167], [7.023, 9.886, 18.084], [7.033, 3.998, 23.169], [0.098, 3.194, 19.518], [9.7, 7.4, 17.596], [3.665, 4.409, 17.766], [3.535, 0.22, 21.777], [10.32, 1.796, 14.199], [8.783, 6.584, 22.067], [0.038, 7.999, 21.581], [1.658, 9.5, 19.732], [8.669, 1.591, 19.908], [0.035, 9.246, 23.168], [1.828, 1.655, 19.908], [3.536, 5.471, 21.78], [3.343, 9.674, 17.862], [5.386, 1.545, 19.735], [1.784, 6.584, 22.065], [9.096, 4.396, 16.503], [1.959, 4.157, 19.618], [7.406, 1.99, 17.605], [8.785, 7.953, 23.538], [8.784, 10.395, 23.596], [7.063, 2.938, 19.448], [0.11, 5.024, 18.427], [5.311, 4.138, 19.726], [0.036, 2.746, 21.587], [8.845, 0.42, 18.092], [10.465, 8.305, 19.424], [3.611, 3.015, 19.494], [0.179, 9.682, 17.727], [5.286, 1.335, 22.066], [3.536, 7.997, 21.582], [1.785, 5.144, 23.592], [5.284, 5.144, 23.594], [5.33, 5.654, 18.323], [1.785, 1.334, 22.069], [8.786, 2.704, 23.542], [3.384, 9.19, 14.914], [6.981, 4.471, 17.879], [8.781, 5.144, 23.595], [7.034, 5.47, 21.779], [1.714, 6.912, 19.726], [7.038, 7.999, 21.582], [1.784, 7.953, 23.536], [7.037, 0.222, 21.779], [1.786, 10.394, 23.594], [3.351, 8.396, 19.549], [0.034, 3.998, 23.171], [3.761, 7.01, 18.112], [6.981, 7.025, 17.941], [8.778, 6.893, 19.946], [8.787, 1.336, 22.07], [0.033, 5.47, 21.781], [9.478, 6.261, 13.444], [5.012, 0.79, 15.971], [0.312, 8.101, 16.267], [8.355, 7.703, 13.353], [5.436, 6.799, 19.987], [3.48, 2.741, 15.748], [5.809, 8.871, 13.914], [7.434, 3.314, 16.228], [10.206, 6.471, 15.169], [5.164, 9.327, 19.62], [8.849, 9.453, 19.631], [3.719, 7.872, 16.338], [1.908, 7.306, 16.631], [7.438, 8.152, 15.771], [0.018, 1.815, 18.038], [5.67, 3.844, 15.634], [1.901, 10.292, 14.622], [0.351, 9.294, 14.865], [5.324, 8.972, 16.317], [9.558, 0.196, 14.638]]}, "structure_after_r2SCAN": {"cell_angstrom": [10.5, 10.5, 29.0], "elements": "O O O O O O Si O O O O O Si Si O O Si O O Si O O Si Si O O O Si O Si Si O O O O O Si O O O Si O O Si Si Si O Si Si Si Si Si O O Si Si O O O O O Si O O Si O O O O O O O Hf O Hf Hf O Hf Hf Hf O Hf O O O O O O O Hf Hf O Hf Hf O O O O Hf O O O Hf O O O O Hf O O O O O Hf O O O Hf Hf Hf O Hf O O O Hf Hf O O O O O O O O O O Hf Hf O O O Hf O Ga O Ga O O Nd O Ga O O O Ga O Nd O O Ga O O Ga", "tags": "11011101000011110100001111110101011001101010001011111001111110011000000121112121222212212121211121221121211211122111211112222122112212222121112211111111111111111111", "positions_angstrom": [[6.687, 4.075, 11.413], [4.729, 0.718, 13.537], [5.738, 10.232, 6.516], [4.202, 9.12, 11.893], [1.687, 4.531, 15.846], [4.524, 3.045, 12.598], [6.43, 6.566, 7.745], [2.166, 0.108, 12.684], [1.25, 0.537, 7.63], [0.655, 1.933, 5.509], [3.642, 8.702, 6.955], [6.142, 5.999, 9.266], [5.215, 4.413, 12.025], [4.941, 6.481, 10.22], [10.06, 1.314, 9.294], [4.391, 1.12, 10.841], [0.728, 7.141, 8.146], [2.251, 1.943, 9.635], [9.621, 7.134, 5.599], [8.644, 1.46, 8.484], [10.139, 5.967, 7.903], [3.02, 0.403, 5.837], [10.702, 4.808, 15.262], [9.534, 2.753, 13.474], [7.055, 9.237, 11.439], [9.007, 2.866, 11.931], [9.682, 8.702, 11.066], [5.087, 10.064, 14.748], [0.461, 9.756, 5.404], [5.715, 8.655, 12.143], [0.999, 1.764, 8.666], [4.298, 5.14, 10.898], [2.16, 6.698, 7.493], [0.926, 7.252, 9.719], [5.465, 6.413, 15.753], [4.944, 6.432, 7.03], [1.363, 0.512, 6.013], [7.788, 2.394, 9.564], [8.841, 10.544, 12.83], [7.773, 0.113, 8.258], [3.297, 0.705, 9.757], [8.379, 9.39, 6.087], [7.683, 5.873, 14.422], [7.14, 9.61, 7.144], [4.124, 10.233, 6.894], [3.674, 7.267, 7.665], [6.662, 1.588, 11.886], [10.28, 2.947, 6.494], [0.344, 7.554, 11.18], [8.545, 9.155, 12.129], [2.6, 9.396, 11.734], [7.59, 2.711, 11.153], [10.199, 6.251, 11.872], [0.056, 8.493, 7.55], [9.87, 8.713, 6.097], [5.088, 1.549, 12.21], [10.241, 4.232, 13.788], [1.672, 8.091, 11.988], [5.252, 5.328, 13.363], [2.326, 1.044, 15.827], [8.267, 2.527, 14.44], [9.252, 5.818, 6.547], [8.962, 2.128, 7.032], [5.643, 7.172, 11.508], [6.157, 5.372, 14.696], [9.746, 4.379, 5.903], [3.961, 7.389, 9.26], [6.796, 8.162, 7.808], [7.65, 5.815, 6.952], [4.055, 0.388, 8.388], [0.745, 3.134, 7.809], [2.455, 9.9, 10.198], [5.659, 6.564, 21.806], [9.105, 4.115, 19.472], [5.493, 0.205, 17.805], [9.09, 5.617, 18.056], [5.658, 2.68, 23.279], [7.365, 8.342, 19.27], [3.908, 3.976, 22.909], [2.054, 0.534, 17.908], [2.159, 2.68, 23.282], [7.41, 9.227, 22.907], [0.409, 0.197, 21.521], [7.408, 2.726, 21.325], [8.856, 10.219, 15.871], [5.661, 7.932, 23.277], [5.658, 10.372, 23.331], [3.93, 1.767, 17.693], [3.906, 2.725, 21.324], [2.35, 5.56, 17.702], [3.908, 9.226, 22.907], [7.367, 9.856, 17.848], [7.406, 3.976, 22.909], [0.48, 3.186, 19.27], [10.133, 7.378, 17.347], [4.051, 4.413, 17.414], [3.908, 0.198, 21.517], [10.659, 1.686, 13.938], [9.156, 6.562, 21.807], [0.412, 7.976, 21.321], [2.013, 9.504, 19.524], [9.034, 1.565, 19.661], [0.409, 9.224, 22.908], [2.184, 1.669, 19.653], [3.91, 5.449, 21.52], [3.659, 9.681, 17.643], [5.758, 1.531, 19.526], [2.158, 6.562, 21.805], [9.438, 4.42, 16.239], [2.363, 4.168, 19.334], [7.752, 1.963, 17.392], [9.159, 7.931, 23.278], [9.158, 10.373, 23.336], [7.444, 2.936, 19.212], [0.489, 4.976, 18.169], [5.679, 4.132, 19.436], [0.409, 2.724, 21.327], [9.2, 0.383, 17.863], [10.84, 8.312, 19.159], [3.993, 3.024, 19.246], [0.502, 9.744, 17.544], [5.66, 1.313, 21.806], [3.91, 7.975, 21.322], [2.158, 5.122, 23.332], [5.658, 5.122, 23.334], [5.721, 5.662, 18.027], [2.158, 1.312, 21.809], [9.16, 2.681, 23.282], [3.607, 9.254, 14.794], [7.374, 4.468, 17.64], [9.155, 5.122, 23.335], [7.407, 5.448, 21.519], [2.066, 6.912, 19.438], [7.412, 7.977, 21.322], [2.158, 7.93, 23.276], [7.411, 0.2, 21.519], [2.159, 10.371, 23.334], [3.678, 8.387, 19.303], [0.407, 3.976, 22.911], [4.118, 7.001, 17.848], [7.401, 7.029, 17.664], [9.156, 6.879, 19.692], [9.16, 1.313, 21.81], [0.406, 5.448, 21.521], [9.237, 6.293, 13.385], [5.405, 0.848, 15.79], [0.627, 7.932, 15.873], [8.564, 8.048, 13.363], [5.836, 6.769, 19.71], [3.913, 2.726, 15.544], [5.997, 8.986, 13.76], [7.832, 3.271, 16.028], [10.463, 6.423, 14.869], [5.509, 9.295, 19.373], [9.194, 9.429, 19.397], [4.023, 7.927, 16.154], [2.264, 7.256, 16.322], [7.616, 8.236, 15.607], [0.351, 1.848, 17.784], [6.118, 3.886, 15.382], [2.119, 10.38, 14.455], [0.618, 9.311, 14.68], [5.577, 9.043, 16.155], [9.766, 0.145, 14.37]]}, "notes_on_the_results": {"known_limit": "Where our DFT code holds a lanthanide's 4f shell in the core, it uses pslibrary's PAW files with an added f projector. That projector was set by agreement with VASP, so a repeat in VASP isn't wholly independent. "}, "run_times": ["melt and quench of 2 cells with the learned potential PET-MAD, 64 runs (164 atoms): 2,640 to 5,559 s each on 4 vCPUs (AMD EPYC, Intel Xeon).", "r²SCAN relaxation in our DFT code, 128 runs (164 atoms): 117 to 1,167 s each on 16 vCPUs (AMD EPYC, Intel Xeon).", "HSE06 single point in our DFT code, 4 runs (164 atoms): 481 to 775 s each on 16 vCPUs (AMD EPYC, Intel Xeon)."]}